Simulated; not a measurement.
{"formula": "Y4AuC2Bi", "space_group": "P-6m2", "property": "magnetic ground state among collinear orders", "method": {"name": "r²SCAN", "program": "dft", "known_error": "On metals with no moment on V to Ni or in an f shell in our tests, it told rightly whether a magnet has a net moment or is an antiferromagnet in 4 of 7, gave moments to 7 of 18 that have no magnetic order, and made weak magnets' moments several times too large. Its competing phases and elements may have used any of our builds. Put on one zero, their energies agreed within 0.13 meV per atom in nine of ten, but about one magnetic run in fifty ended in another state."}, "notes": ["The moments are spins alone, and a site's is that within a sphere whose radius is about 0.4 of its atom's shortest bond.", "A label such as Y2 counts that element's sites, in the structure's order.", "The values with spin–orbit coupling rest on a further run, with no atom moved and the spins started along c. All the others leave it out.", "The polarisation is averaged over about 0.1 eV."], "caution": "Some of these results are doubtful; see the notes after them.", "values": {"magnetic_order": "ferromagnetic", "kind_of_order_is_decided_in_this_method": false, "net_moment_μB_per_formula_unit": 0.77, "magnetisation_T": 0.051, "site_moments_μB": {"Y2": 0.08, "Au": 0.05}, "spin_polarisation_at_fermi_level_percent": 18, "with_spin_orbit": {"net_spin_moment_μB_per_formula_unit": 0.74}, "without_it_on_the_same_k_points": {"net_spin_moment_μB_per_formula_unit": 0.74}, "list_of_orders": [{"order": "parallel spins", "energy_meV_per_magnetic_atom": 0}, {"order": "no moments", "energy_meV_per_magnetic_atom": 3.9}]}, "structure": {"cell": {"a": 3.686, "c": 14.798}, "sites": [["Y", "2g", 0, 0, 0.3247], ["Y", "2h", "1/3", "2/3", 0.1455], ["Au", "1a", 0, 0, 0], ["C", "2i", "2/3", "1/3", 0.2393], ["Bi", "1d", "1/3", "2/3", 0.5]], "relaxed_in": "r²SCAN", "starting_structure": "a calculated one from the Open Quantum Materials Database"}, "ground_state": {"method": "r²SCAN", "program": "dft", "energy_above_hull_meV_per_atom": 70}, "notes_on_the_results": {"notes": ["By their coarse meshes of k-points, the list's energies can be several meV off.", "The magnetic order is undecided, since a rougher run with opposed spins, which are slight within the atomic spheres, ended near or below parallel spins and wasn't followed up. The values are for the lowest of the other states. DFT often gives a metal weak moments that the real one lacks, so this one's may not be real.", "No state is clearly lower than this one, of those found from six collinear starts. The list's distances and energies, per magnetic atom, are from rougher runs with fewer k-points, on the structure relaxed from parallel spins. With the two compared states relaxed and with the full k-points, the best other state lies 7.3 meV per magnetic atom higher. Most of the moment lies outside the spheres of the atoms that count as magnetic, so these energies aren't couplings between those atoms' spins. One rougher run, whose opposed spins are slight within the atomic spheres, ended level with parallel spins, and isn't counted among the other states. So parallel spins may lead by less or not at all. The atoms that count as magnetic here are half of the Y and all of the Au."]}}